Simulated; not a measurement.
{"formula": "Rb4KCe3Se8", "space_group": "R-3m", "property": "plasma frequency and Fermi velocity", "method": {"name": "r²SCAN+rVV10", "program": "The DFT code and BoltzTraP2 26.3.1", "known_error": "In our tests on 28 metals, its plasma frequencies missed the measured ones by 13% in the median and were mostly too high, most of all in the magnets Fe and FeSn, at 1.7 and 2.6 times the measured."}, "notes": ["BoltzTraP2 interpolated the bands from 146 irreducible k-points. The sums over the Fermi surface are at 300 K, without spin–orbit coupling. The plasma frequency is Drude's, unscreened. All electrons are taken to have one mean free path λ, which isn't calculated. Correlations that make electrons heavier are left out.", "These are the figures of the magnetic order that is given, and can change much with that order.", "Where Ce's 4f states lie at the Fermi level, their correlation can make the real velocity and plasma frequency far lower.", "The remaining notes are on the crystal's structure and ground state.", "r²SCAN leaves the 4f electron of trivalent Ce at the Fermi level, which can make an insulator a metal. A partly filled 4f shell has several states in r²SCAN, and a calculation can end in one that is up to 0.1 eV per atom above the lowest.", "r²SCAN+rVV10 can give a metal moments that are too large, or that the real one lacks, and can choose the wrong order."], "caution": "Some of these results are doubtful; see the notes after them.", "values": {"plasma_frequency_eV": 0.08, "rms_fermi_velocity_1e5_m_per_s": 0.07, "resistivity_times_mean_free_path_1e-16_ohm_m2": 669, "lowest_plasma_frequency_eV": 0.01, "highest_plasma_frequency_eV": 0.09, "resistivity_times_mean_free_path_along_best_axis_1e-16_ohm_m2": 454, "resistivity_times_mean_free_path_along_worst_axis_1e-16_ohm_m2": null, "spin_polarisation_of_current_percent": 100}, "structure": {"cell": {"a": 8.784, "c": 23.435}, "sites": [["Rb", "3a", 0, 0, 0], ["Rb", "9e", 0.5, 0, 0], ["K", "3b", 0, 0, 0.5], ["Ce", "9d", 0.5, 0, 0.5], ["Se", "6c", 0, 0, 0.2334], ["Se", "18h", 0.1531, 0.8469, 0.1004]], "relaxed_in": "r²SCAN+rVV10", "starting_structure": "a calculated one from the Alexandria database"}, "ground_state": {"method": "r²SCAN+rVV10", "program": "dft", "energy_above_hull_meV_per_atom": 19, "magnetic_order": "ferromagnetic", "kind_of_order_is_decided_in_this_method": false}, "notes_on_the_results": {"notes": ["The plasma frequency is 0.09 eV in the ab plane and 0.01 along c, with a root mean square of 0.08.", "The resistivity times λ is 454 × 10⁻¹⁶ Ω m² in the ab plane and 13000 along c, with a harmonic mean of 669. A product of over 999 isn't given as a value, since it is only rough, and the k-mesh's noise can make it far too low.", "The mean plasma frequency is 0.08 eV for the majority spin and 0.00 eV for the minority spin, which add in squares. In these sums the two spins have 1.50 and 0.00 states per eV and atom. With one relaxation time, the current's spin polarisation is 100%, in favour of the majority spin.", "A plasma frequency under 0.2 eV may be mostly the k-mesh's noise.", "The remaining notes are on the crystal's structure and ground state.", "The magnetic order is undecided, since the lowest states are too close to rank with confidence.", "The ground state's Fermi level lies less than 0.1 eV above a gap of about 0.6 eV, with 1 electron between them for every 16 atoms, and less than 0.1 eV below a gap of about 0.4 eV, with 2 holes between them for every 16 atoms."]}, "run_times": {"this_property": ["r²SCAN+rVV10 single point with band energies, 5 runs (16 atoms, 8×8×8 k-mesh, spin-polarised): from 4.9 min (bands at 49 k-points) to 16 min (bands at 320 k-points) on 16 vCPUs, summing to 37 min.", "BoltzTraP2, band interpolation and Boltzmann transport, 3 runs (16 atoms, 5 bands): from 2 s (24 irreducible k-points) to 3 s (146 irreducible k-points) on 4 vCPUs (AMD EPYC), summing to 7 s.", "Together these used 9.8 vCPU-hours."]}}